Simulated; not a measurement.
{"material": "amorphous Zn₃₉Sn₃₃Ge₂₈ oxide", "family": "amorphous oxide semiconductors", "design": {"base": "Sn", "second": "Ge", "second_percent": 28, "third": "Zn", "third_percent": 39, "fourth": null, "fourth_percent": 0}, "nominal_atomic_percent": {"Ge": 10.73, "O": 61.69, "Sn": 12.64, "Zn": 14.94}, "method": "One cell of this glass, which learned potentials quenched from the melt and DFT then relaxed. One cell's values scatter about the glass's. Springs kept the hot anions from pairing. So fast a quench leaves more disorder than a real glass has, and the composition may really crystallise or unmix. VASP then calculated the cells in r²SCAN+rVV10 at one k-point, without spin. A cell counts as relaxed if no force is over 0.15 eV/Å. A learned potential proposes how the ions follow a strain or a field, and directions in which it slides are pinned. That can leave one cell's modulus a fifth too high. The moduli are Voigt's averages, an upper bound. Neighbours are counted within 1.32 times the cation's usual distance to its three nearest anions, and their means are over the cations. The mean bond length averages each kind of bond's median. The formation energy is from the elements' crystals and molecules, whose runs had their own cutoff and k-meshes, with no correction. The electrons' responses are plain r²SCAN's. ε∞ is from our DFT code, by perturbation theory on a 3×3×3 mesh, with the cells as VASP had relaxed them. The ions' part of κ is VASP's, with Born charges from a finite field at one k-point. The spectrum is VASP's, of independent electrons on a 3×3×3 mesh, with the empty bands raised by HSE06's shift. Tauc's line is fitted where α is 30,000 to 200,000 per cm, and no gap is given where it ends well below the cells' lowest transitions. The index is at 633 nm, from our DFT code's ε∞, with that spectrum's dispersion.", "check_against_measurements": {"summary": "Against measurements on dense films and bulk glasses of oxides and oxynitrides, this method's mean error, and its root-mean-square error in a change, were: density 1% low and 5% (45 cases); Young's modulus 18% low and 21% (29 cases); index 1% high and 3% (34 cases); dielectric constant κ 3% low and 37% (76 cases); Tauc gap 13% low and 23% (31 cases, and 1 with no value). Over amorphous materials of all sorts, they were 1% high and 2% for 50 bond lengths, and 1% high and 13% for 53 coordination numbers. No formation energy or thermal conductivity was compared. Those cases had ε∞ from VASP's finite field at one k-point, so the index and κ with our DFT code's ε∞ haven't been compared with measurements.", "properties": {"density": {"bar": "met", "least_change_taken_as_resolved": "12%"}, "Young's modulus": {"bar": "missed, with an error in a change of 21% (23% among films), against a bar of 11% and 64% for predicting no change", "least_change_taken_as_resolved": "26%"}, "refractive index": {"bar": "missed, with an error in a change of 4.1% among films, against a bar of 3.5% and 19% for predicting no change", "least_change_taken_as_resolved": "7%"}, "dielectric constant κ": {"bar": "missed, with an error in a change of 37% (45% among films), against a bar of 15% and 90% for predicting no change", "least_change_taken_as_resolved": "57%"}, "mean bond length": {"bar": "missed, with an error in a change of 2.7% among films, against a bar of 2% and 22% for predicting no change", "least_change_taken_as_resolved": "4%"}, "mean coordination number": {"bar": "missed, with an error in a change of 13% (15% among films), against a bar of 10% and 69% for predicting no change", "least_change_taken_as_resolved": "17%"}}}, "atoms_in_the_cell": {"Ge": 10, "O": 61, "Sn": 13, "Zn": 15}, "density_g_per_cm3": 5.38, "youngs_modulus_gpa": 91.424, "mean_coordination": 4.816, "mean_bond_length_angstrom": 1.968, "formation_energy_ev_per_atom": -1.694, "static_dielectric_constant": 11.078, "refractive_index": 1.944, "bulk_modulus_gpa": 91.147, "shear_modulus_gpa": 34.297, "electronic_dielectric_constant": 3.645, "hse06_gap_between_levels_at_gamma_ev": 2.988, "failures": [], "structure_from_the_learned_potential": {"cubic_cell_side_angstrom": 10.953, "positions_angstrom": {"Ge": [[9.168, 5.455, 8.699], [3.664, 4.445, 10.548], [5.801, 3.804, 1.377], [5.539, 2.406, 6.735], [1.226, 3.611, 3.162], [0.866, 1.219, 7.586], [7.047, 0.075, 8.181], [2.627, 0.745, 3.896], [6.796, 6.773, 1.206], [4.207, 7.656, 6.849]], "O": [[0.89, 0.183, 3.9], [10.547, 8.376, 6.658], [10.608, 9.953, 8.968], [9.611, 4.243, 7.501], [8.34, 1.184, 8.395], [0.026, 5.832, 5.684], [0.591, 8.133, 0.182], [2.29, 4.909, 3.758], [4.132, 4.579, 6.347], [7.253, 1.392, 3.044], [5.982, 10.418, 1.528], [4.544, 4.297, 9.06], [5.975, 9.847, 4.429], [8.298, 3.748, 2.322], [8.604, 2.285, 5.36], [7.803, 9.545, 7.402], [0.37, 4.865, 10.813], [8.262, 6.659, 7.722], [1.332, 2.58, 1.719], [4.065, 3.606, 1.035], [8.596, 8.539, 10.116], [0.564, 8.149, 3.941], [2.409, 3.331, 9.817], [2.869, 0.009, 2.337], [5.568, 7.057, 5.838], [10.52, 6.69, 8.812], [6.115, 7.242, 2.708], [3.34, 9.369, 10.615], [0.016, 1.95, 8.968], [3.071, 10.646, 5.238], [4.629, 6.865, 8.338], [8.305, 9.185, 1.796], [1.465, 2.78, 6.908], [6.11, 7.922, 0.03], [7.622, 4.943, 5.013], [8.534, 5.0, 10.195], [6.069, 5.323, 0.522], [2.744, 2.461, 3.979], [0.93, 0.467, 0.017], [9.85, 1.078, 2.492], [3.983, 2.009, 7.445], [6.641, 3.548, 7.468], [1.765, 5.435, 8.146], [0.013, 4.965, 2.571], [10.69, 0.657, 6.423], [8.151, 7.706, 5.046], [2.094, 0.067, 8.173], [2.637, 7.66, 6.03], [6.59, 2.512, 0.564], [1.845, 7.997, 8.733], [4.866, 9.284, 7.003], [8.616, 6.571, 1.398], [5.535, 2.568, 5.016], [3.119, 6.121, 10.795], [8.46, 0.337, 0.105], [6.071, 0.691, 6.88], [0.099, 2.959, 4.398], [9.79, 2.856, 0.309], [5.71, 4.142, 3.109], [8.898, 10.355, 4.5], [6.122, 10.427, 9.493]], "Sn": [[0.764, 2.662, 10.736], [7.285, 3.185, 4.115], [10.065, 1.105, 4.529], [9.365, 8.487, 8.297], [9.579, 4.794, 1.059], [8.338, 1.88, 1.357], [6.67, 8.8, 5.886], [1.009, 6.987, 7.063], [7.331, 10.33, 3.134], [1.26, 6.502, 10.079], [7.183, 9.699, 0.082], [2.97, 3.796, 7.773], [1.489, 9.75, 9.849]], "Zn": [[5.627, 5.249, 7.642], [8.944, 6.049, 5.861], [9.85, 8.694, 4.75], [4.013, 3.954, 4.428], [9.721, 0.582, 9.669], [3.814, 0.007, 7.06], [0.71, 0.504, 1.916], [8.447, 2.719, 7.271], [0.881, 6.3, 3.766], [6.632, 6.28, 4.165], [4.344, 7.754, 10.076], [4.146, 10.287, 1.158], [0.074, 3.915, 6.087], [9.713, 8.209, 0.825], [1.843, 9.234, 4.75]]}}, "structure_relaxed_by_dft": {"cubic_cell_side_angstrom": 10.926, "positions_angstrom": {"Ge": [[9.129, 5.436, 8.68], [3.684, 4.445, 10.525], [5.777, 3.78, 1.385], [5.542, 2.396, 6.726], [1.237, 3.601, 3.155], [0.871, 1.219, 7.56], [7.034, 0.078, 8.176], [2.629, 0.748, 3.9], [6.761, 6.751, 1.207], [4.189, 7.626, 6.829]], "O": [[0.887, 0.178, 3.913], [10.514, 8.354, 6.624], [10.593, 9.926, 8.925], [9.607, 4.228, 7.492], [8.333, 1.177, 8.407], [0.018, 5.819, 5.661], [0.594, 8.114, 0.178], [2.288, 4.919, 3.749], [4.132, 4.583, 6.327], [7.222, 1.39, 3.042], [5.959, 10.385, 1.53], [4.567, 4.293, 9.037], [5.939, 9.803, 4.42], [8.251, 3.744, 2.311], [8.586, 2.282, 5.349], [7.781, 9.516, 7.399], [0.353, 4.857, 10.77], [8.208, 6.639, 7.706], [1.335, 2.567, 1.707], [4.037, 3.586, 1.049], [8.585, 8.517, 10.096], [0.564, 8.143, 3.894], [2.412, 3.342, 9.794], [2.861, 0.018, 2.331], [5.565, 7.021, 5.834], [10.485, 6.675, 8.784], [6.051, 7.223, 2.699], [3.332, 9.358, 10.582], [0.023, 1.962, 8.94], [3.078, 10.617, 5.238], [4.607, 6.844, 8.325], [8.278, 9.146, 1.807], [1.49, 2.769, 6.875], [6.091, 7.9, 0.018], [7.593, 4.932, 5.012], [8.49, 4.995, 10.184], [6.023, 5.302, 0.517], [2.74, 2.47, 3.966], [0.911, 0.464, 0.007], [9.825, 1.075, 2.486], [3.992, 2.004, 7.458], [6.655, 3.536, 7.457], [1.762, 5.424, 8.113], [0.012, 4.95, 2.55], [10.649, 0.661, 6.414], [8.123, 7.686, 5.016], [2.101, 0.069, 8.163], [2.626, 7.641, 5.988], [6.566, 2.492, 0.553], [1.85, 7.983, 8.695], [4.855, 9.256, 6.989], [8.58, 6.554, 1.407], [5.52, 2.545, 5.003], [3.115, 6.121, 10.766], [8.43, 0.323, 0.107], [6.082, 0.679, 6.85], [0.095, 2.95, 4.382], [9.761, 2.847, 0.311], [5.684, 4.148, 3.116], [8.855, 10.333, 4.505], [6.089, 10.404, 9.481]], "Sn": [[0.765, 2.669, 10.706], [7.264, 3.18, 4.114], [10.035, 1.1, 4.519], [9.345, 8.465, 8.273], [9.544, 4.783, 1.06], [8.314, 1.869, 1.355], [6.656, 8.774, 5.88], [1.006, 6.972, 7.028], [7.299, 10.302, 3.134], [1.259, 6.484, 10.04], [7.161, 9.663, 0.083], [2.981, 3.796, 7.76], [1.489, 9.725, 9.821]], "Zn": [[5.665, 5.258, 7.603], [8.923, 6.028, 5.84], [9.826, 8.671, 4.708], [4.009, 3.971, 4.407], [9.731, 0.572, 9.678], [3.813, 0.01, 7.063], [0.72, 0.492, 1.915], [8.46, 2.694, 7.267], [0.867, 6.292, 3.743], [6.599, 6.271, 4.158], [4.329, 7.745, 10.046], [4.129, 10.274, 1.143], [0.086, 3.907, 6.071], [9.699, 8.189, 0.839], [1.835, 9.218, 4.739]]}}, "run_times": ["r²SCAN response to a field in our DFT code, 4 runs (99 to 102 atoms): 29 to 33 s each on one H100."]}